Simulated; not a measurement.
{"case": "B in place of Si at the interface of CaF₂ on Si(111)", "method": "The results below are calculated by density functional theory, and not measured. Each follows the name of its functional. The learned potential PET-MAD relaxed 121 starting structures. From its lowest and displacements of the best, r²SCAN in our DFT code (PAW, 500 eV, Gaussian smearing of 0.1 eV) relaxed 13 to 0.02 eV/Å on a shifted 3×3 k-mesh, and gave the listed sites' values on 6×6. The slab has a dipole correction. Its two ends are held, at the distance that PET-MAD's relaxation or else the clean cell gave, unless r²SCAN's stress across it was over 0.3 GPa and so reset that. HSE06, also in our DFT code, ran on the whole cell at r²SCAN's structures. Its value is its difference from r²SCAN on 3×3, added to r²SCAN's. Taking that on 2×2 instead moves the energies and shifts that are given by up to 0.02 eV. Band edges are the bulk crystal's in the same functional, placed in the cell by the potential at its atoms. For the lower density, only each region's lowest site, and any undistorted rival of a distorted one, were relaxed again by r²SCAN in a wider cell, with spin where they had it and values on 3×3. The meshes leave a change of under about 0.03 eV between the densities unresolved. A site has spin only where a moment is given. Nothing has spin–orbit coupling.", "check_against_measurements": "This method failed its check against measurements: at Si/SiO₂, r²SCAN missed six segregation energies from silicon's interior by 0.46 eV (root mean square), binding all five donors and acceptors 0.4 to 0.5 eV too weakly, and HSE06 did no better. Four energies that involve the oxide's interior put the dopant 2.5 to 4.6 eV too high there, and five potential steps missed measured changes in the band offset, mostly at unknown densities of dopant, by 1.06 eV, against 0.64 eV for guessing no change. No measurement tested the offsets themselves, which site is lowest, or any interface but SiO₂ on Si and on SiC.", "numerical_checks": "In 13 cases at insulators, r²SCAN single points in VASP came within 0.06 eV of our DFT code's for one segregation energy each and any shift, and a finer k-mesh moved those by up to 0.03 eV. A longer search found one lower site for that energy, of N by 0.18 eV, and a form of Se in Si that only a dense sheet can take.", "limits": "This is one ordered interface at 0 K, with one dopant atom in each cell. It has no steps, dislocations, vacancies, clusters or second phases, which can dominate a real sample, and nothing tests whether so much of the dopant would dissolve.", "interface": "Calculated figures here are r²SCAN's, unless another method is named. The slab has 30 Å of Si(111), at r²SCAN's lattice constant (a = 5.444 Å), under 14 Å of CaF₂. The CaF₂ is stretched by 0.1% in the plane. It is a (111) film of the fluorite structure, turned by 180° against the silicon (type B). Its first trilayer lacks its lower F, so Ca meets Si, over the atoms of the second Si plane (T4 sites). That was the lowest in r²SCAN of six such stackings, by 0.03 eV for each Ca at the interface. The film ends in F, and hydrogen closes the silicon's back. It was relaxed in r²SCAN with its top free, and its outer atoms at both ends are held from then on. Two dozen coolings of 3 ps with the learned potential PET-MAD, which began at 700 to 1900 K, reached no lower structure.", "definitions": "The segregation energy is that of the cell with B on the lowest site found at the interface, less that with it on the lowest found in one side's interior, both in place of Si. It is negative where the dopant prefers the interface, which reaches from about 4.5 Å under the boundary to 2.7 Å over it. The boundary is the height at which Si, below, meets CaF₂. The energies in sites count from that lowest site at the interface. Every cell is neutral and has one dopant, so in an interior too the dopants form a sheet. Its carriers can pass to the other side, 1 to 2 nm away, so that reference isn't a bulk crystal's at a set Fermi level. The shift, or potential step, is the rise that the dopant gives to the bands of CaF₂ against those of Si, from the electrostatic potential at each side's deep atoms. An offset is the edge of CaF₂ less that of Si. B was also tried as an interstitial, with DFT only where the potential put that near the lowest. Sites that replace different atoms are compared at the chemical potentials that the crystals Si and CaF₂ set. It wasn't tried in place of Ca or F, where it may lie lower.", "warnings": ["Some of these results are doubtful; see the notes after them."], "dopant_density_in_1e14_per_cm2": 1.95, "segregation_energy_eV": {"from the interior of Si": {"r2SCAN": 0.04, "HSE06": 0.02}}, "potential_step_eV": {"r2SCAN": 0.36, "HSE06": 0.35}, "lowest_site_at_the_interface": {"relaxed_in": "r2SCAN", "place": "the third atomic layer of Si", "sort": "in place of Si", "height_over_the_boundary_A": -4.3, "neighbours": "4 Si at 2.08 to 2.12 Å", "replaces_atom": 9}, "band_offsets_eV": {"r2SCAN": {"clean": {"valence": -6.19, "conduction": 1.06}}, "HSE06": {"clean": {"valence": -7.03, "conduction": 1.26}}}, "at_a_lower_density_in_r2SCAN": {"dopant_density_in_1e14_per_cm2": 0.49, "segregation_energy_eV": {"from the interior of Si": 0.05}, "potential_step_eV": 0.26, "neighbours_at_the_interface": "4 Si at 2.08 to 2.09 Å"}, "sites": [{"relaxed_in": "r2SCAN", "place": "the interior of Si", "sort": "in place of Si", "height_over_the_boundary_A": -13.7, "neighbours": "4 Si at 2.07 to 2.13 Å", "replaces_atom": 33, "counts_as_the_interface": false, "energy_eV": {"r2SCAN": -0.04, "HSE06": -0.02}}, {"relaxed_in": "r2SCAN", "place": "the sixth atomic layer of Si", "sort": "in place of Si", "height_over_the_boundary_A": -8.3, "neighbours": "4 Si at 2.07 to 2.13 Å", "replaces_atom": 21, "counts_as_the_interface": false, "energy_eV": {"r2SCAN": -0.04}, "raises_the_upper_ends_levels_against_the_lowers_by_eV": {"r2SCAN": 0.16}}, {"relaxed_in": "r2SCAN", "place": "the third atomic layer of Si", "sort": "in place of Si", "height_over_the_boundary_A": -4.3, "neighbours": "4 Si at 2.08 to 2.12 Å", "replaces_atom": 9, "counts_as_the_interface": true, "energy_eV": {"r2SCAN": 0.0, "HSE06": 0.0}, "potential_step_eV": {"r2SCAN": 0.36, "HSE06": 0.35}}, {"relaxed_in": "r2SCAN", "place": "the second atomic layer of Si", "sort": "in place of Si", "height_over_the_boundary_A": -1.9, "neighbours": "4 Si at 2.08 to 2.17 Å and 1 Ca at 2.89 Å", "replaces_atom": 5, "counts_as_the_interface": true, "energy_eV": {"r2SCAN": 0.31}, "potential_step_eV": {"r2SCAN": 0.47}}, {"relaxed_in": "r2SCAN", "place": "the first atomic layer of Si", "sort": "in place of Si", "height_over_the_boundary_A": -1.4, "neighbours": "3 Si at 2.11 to 2.12 Å and 3 Ca at 3.31 Å", "replaces_atom": 1, "moment_muB": {"r2SCAN": 1.0}, "counts_as_the_interface": true, "energy_eV": {"r2SCAN": 0.44}, "potential_step_eV": {"r2SCAN": -0.03}}], "change_in_an_electrons_potential_energy": {"about": "In r²SCAN, with the dopant on that lowest site: the median over the other atoms in slices of 4 Å, against the deep atoms of Si.", "height_over_the_boundary_A": [-30, -27, -22, -17, -14, -10, -6, -2, 2, 6, 10, 14], "eV": [-0.01, -0.01, 0.0, 0.02, 0.06, 0.15, 0.31, 0.42, 0.37, 0.36, 0.37, 0.37]}, "structures": {"about": "Cartesian positions in Å, both relaxed in r²SCAN. The doped one has the lowest site at the interface, and began from PET-MAD's relaxed structure. Atoms count from 1.", "cell": [[7.6995, 0.0, 0.0], [-3.8497, 6.668, 0.0], [0.0, 0.0, 59.1857]], "boundary_z": 38.24, "held_atoms": [73, 74, 75, 76, 77, 78, 79, 80, 81, 82, 83, 84, 129, 130, 131, 132, 133, 134, 135, 136, 137, 138, 139, 140], "clean": ["Si 3.850 6.663 37.141", "Si 1.926 3.330 37.141", "Si 5.776 3.329 37.141", "Si 0.001 6.664 37.141", "Si 0.001 4.441 36.246", "Si 3.851 4.441 36.246", "Si 5.775 1.107 36.246", "Si 1.925 1.107 36.247", "Si -0.001 4.440 33.898", "Si 3.849 4.440 33.898", "Si 5.774 1.106 33.898", "Si 1.924 1.106 33.898", "Si 3.849 2.218 33.118", "Si 1.924 5.552 33.118", "Si -1.926 5.552 33.118", "Si -0.001 2.218 33.118", "Si 3.847 2.218 30.761", "Si 1.923 5.552 30.760", "Si -1.927 5.552 30.760", "Si -0.002 2.218 30.761", "Si 3.848 6.663 29.975", "Si 1.923 3.329 29.975", "Si 5.772 3.329 29.975", "Si -0.002 6.663 29.975", "Si 3.847 6.663 27.618", "Si 1.923 3.329 27.618", "Si 5.772 3.329 27.618", "Si -0.002 6.663 27.618", "Si -0.002 4.440 26.833", "Si 3.848 4.440 26.833", "Si 5.772 1.106 26.833", "Si 1.922 1.106 26.833", "Si -0.003 4.441 24.476", "Si 3.847 4.441 24.476", "Si 5.772 1.107 24.476", "Si 1.922 1.107 24.476", "Si 3.847 2.218 23.690", "Si 1.922 5.552 23.690", "Si -1.927 5.552 23.690", "Si -0.002 2.218 23.690", "Si 3.847 2.219 21.333", "Si 1.922 5.553 21.334", "Si -1.927 5.552 21.333", "Si -0.002 2.219 21.333", "Si 3.847 6.664 20.548", "Si 1.922 3.330 20.548", "Si 5.772 3.330 20.548", "Si -0.002 6.664 20.548", "Si 3.848 6.664 18.191", "Si 1.923 3.330 18.191", "Si 5.773 3.330 18.191", "Si -0.002 6.665 18.191", "Si -0.002 4.442 17.406", "Si 3.848 4.442 17.406", "Si 5.773 1.108 17.406", "Si 1.923 1.108 17.406", "Si -0.002 4.443 15.049", "Si 3.848 4.443 15.049", "Si 5.773 1.109 15.049", "Si 1.923 1.109 15.049", "Si 3.848 2.220 14.264", "Si 1.924 5.554 14.264", "Si -1.926 5.554 14.264", "Si -0.001 2.220 14.264", "Si 3.849 2.221 11.908", "Si 1.924 5.555 11.908", "Si -1.926 5.555 11.908", "Si -0.001 2.221 11.908", "Si 3.849 6.666 11.122", "Si 1.924 3.332 11.122", "Si 5.774 3.332 11.122", "Si -0.001 6.666 11.122", "Si 0.000 0.000 8.771", "Si 1.925 3.334 8.771", "Si -1.925 3.334 8.771", "Si 3.850 0.000 8.771", "Si 0.000 4.445 7.985", "Si 3.850 4.445 7.985", "Si 5.775 1.111 7.985", "Si 1.925 1.111 7.985", "H 0.000 4.445 6.500", "H 3.850 4.445 6.500", "H 5.775 1.111 6.500", "H 1.925 1.111 6.500", "Ca 3.853 4.442 39.338", "Ca 1.927 1.108 39.338", "Ca 5.777 1.108 39.338", "Ca 0.003 4.442 39.338", "F 3.852 2.219 40.123", "F -1.922 5.554 40.122", "F 1.926 5.554 40.123", "F 0.003 2.220 40.122", "F 3.853 4.444 41.698", "F 1.928 1.109 41.700", "F 5.778 1.110 41.699", "F 0.003 4.443 41.700", "Ca 3.853 2.221 42.485", "Ca -1.921 5.555 42.484", "Ca 1.929 5.555 42.485", "Ca 0.004 2.221 42.484", "F -3.847 6.666 43.268", "F 1.929 3.333 43.268", "F -1.922 3.333 43.268", "F 0.004 6.667 43.268", "F 3.853 2.222 44.838", "F -1.921 5.556 44.838", "F 1.928 5.556 44.838", "F 0.004 2.222 44.837", "Ca -3.846 6.667 45.621", "Ca 1.928 3.333 45.622", "Ca -1.922 3.333 45.621", "Ca 0.003 6.667 45.622", "F 3.853 4.445 46.404", "F 1.928 1.111 46.404", "F 5.778 1.111 46.404", "F 0.003 4.444 46.404", "F -3.848 6.668 47.976", "F 1.927 3.334 47.976", "F -1.923 3.334 47.976", "F 0.002 6.668 47.975", "Ca 3.852 4.445 48.759", "Ca 1.927 1.111 48.760", "Ca 5.777 1.111 48.759", "Ca 0.002 4.445 48.759", "F 3.851 2.223 49.549", "F -1.923 5.557 49.549", "F 1.926 5.557 49.549", "F 0.002 2.223 49.548", "F 3.850 4.446 51.096", "F 1.925 1.112 51.096", "F 5.775 1.113 51.096", "F 0.000 4.445 51.096", "Ca 3.850 2.224 51.884", "Ca -1.925 5.558 51.884", "Ca 1.925 5.557 51.884", "Ca 0.000 2.224 51.884", "F 0.000 0.001 52.679", "F 1.925 3.335 52.679", "F -1.925 3.335 52.680", "F 3.850 0.001 52.679"], "doped": ["Si 3.853 6.670 37.148", "Si 1.888 3.360 37.114", "Si 5.818 3.359 37.114", "Si 0.004 6.625 37.115", "Si 0.010 4.444 36.050", "Si 3.860 4.432 36.270", "Si 5.774 1.116 36.269", "Si 1.945 1.116 36.270", "B 0.006 4.446 33.971", "Si 3.858 4.472 33.933", "Si 5.810 1.096 33.931", "Si 1.911 1.099 33.933", "Si 3.868 2.217 33.230", "Si 1.756 5.445 33.304", "Si -1.725 5.446 33.305", "Si 0.017 2.431 33.304", "Si 3.867 2.217 30.874", "Si 1.922 5.539 30.939", "Si -1.888 5.540 30.940", "Si 0.018 2.241 30.939", "Si 3.869 6.662 30.197", "Si 1.937 3.332 30.109", "Si 5.802 3.332 30.110", "Si 0.019 6.652 30.110", "Si 3.870 6.660 27.816", "Si 1.944 3.327 27.755", "Si 5.797 3.327 27.756", "Si 0.021 6.658 27.756", "Si 0.020 4.437 26.969", "Si 3.870 4.447 26.990", "Si 5.803 1.099 26.990", "Si 1.937 1.099 26.990", "Si 0.020 4.438 24.613", "Si 3.870 4.443 24.629", "Si 5.799 1.101 24.629", "Si 1.940 1.101 24.629", "Si 3.869 2.215 23.851", "Si 1.945 5.550 23.834", "Si -1.908 5.550 23.834", "Si 0.019 2.214 23.834", "Si 3.866 2.216 21.488", "Si 1.942 5.550 21.476", "Si -1.909 5.550 21.476", "Si 0.017 2.215 21.476", "Si 3.865 6.662 20.688", "Si 1.942 3.327 20.693", "Si 5.789 3.327 20.693", "Si 0.016 6.663 20.693", "Si 3.863 6.663 18.330", "Si 1.939 3.328 18.334", "Si 5.787 3.328 18.334", "Si 0.013 6.664 18.334", "Si 0.012 4.441 17.548", "Si 3.862 4.440 17.545", "Si 5.786 1.107 17.545", "Si 1.937 1.107 17.545", "Si 0.009 4.442 15.189", "Si 3.858 4.442 15.186", "Si 5.783 1.108 15.186", "Si 1.934 1.108 15.186", "Si 3.857 2.220 14.399", "Si 1.932 5.554 14.400", "Si -1.917 5.554 14.400", "Si 0.008 2.220 14.400", "Si 3.854 2.221 12.041", "Si 1.929 5.555 12.042", "Si -1.920 5.555 12.042", "Si 0.004 2.221 12.042", "Si 3.853 6.667 11.255", "Si 1.928 3.333 11.254", "Si 5.778 3.333 11.254", "Si 0.004 6.667 11.254", "Si 0.000 0.000 8.901", "Si 1.925 3.334 8.901", "Si -1.925 3.334 8.901", "Si 3.850 0.000 8.901", "Si 0.000 4.445 8.116", "Si 3.850 4.445 8.116", "Si 5.775 1.111 8.116", "Si 1.925 1.111 8.116", "H 0.000 4.445 6.631", "H 3.850 4.445 6.631", "H 5.775 1.111 6.631", "H 1.925 1.111 6.631", "Ca 3.854 4.448 39.325", "Ca 1.927 1.111 39.325", "Ca 5.781 1.110 39.325", "Ca 0.004 4.446 39.308", "F 3.855 2.224 40.091", "F -1.926 5.559 40.113", "F 1.933 5.560 40.112", "F 0.003 2.219 40.113", "F 3.853 4.440 41.687", "F 1.934 1.115 41.685", "F 5.773 1.115 41.688", "F 0.004 4.446 41.682", "Ca 3.854 2.223 42.473", "Ca -1.920 5.556 42.471", "Ca 1.927 5.556 42.472", "Ca 0.004 2.225 42.471", "F -3.846 6.669 43.253", "F 1.927 3.335 43.258", "F -1.920 3.336 43.258", "F 0.003 6.668 43.258", "F 3.853 2.223 44.826", "F -1.923 5.558 44.828", "F 1.929 5.558 44.828", "F 0.003 2.222 44.828", "Ca -3.847 6.669 45.612", "Ca 1.928 3.334 45.613", "Ca -1.922 3.335 45.613", "Ca 0.003 6.668 45.613", "F 3.852 4.446 46.398", "F 1.928 1.112 46.398", "F 5.777 1.112 46.398", "F 0.003 4.446 46.397", "F -3.848 6.669 47.969", "F 1.926 3.335 47.970", "F -1.923 3.335 47.970", "F 0.002 6.668 47.970", "Ca 3.851 4.446 48.755", "Ca 1.926 1.112 48.755", "Ca 5.776 1.112 48.755", "Ca 0.001 4.446 48.755", "F 3.851 2.224 49.546", "F -1.924 5.557 49.546", "F 1.926 5.557 49.546", "F 0.001 2.223 49.545", "F 3.850 4.446 51.096", "F 1.925 1.112 51.096", "F 5.775 1.113 51.096", "F 0.000 4.445 51.096", "Ca 3.850 2.224 51.884", "Ca -1.925 5.558 51.884", "Ca 1.925 5.557 51.884", "Ca 0.000 2.224 51.884", "F 0.000 0.001 52.679", "F 1.925 3.335 52.679", "F -1.925 3.335 52.680", "F 3.850 0.001 52.679"]}, "notes_on_the_results": {"warnings": ["The doped cell has a partly filled band. So its step includes the band bending in Si by any carriers that balance the dopant's charge, and isn't a change in the band offset."]}, "run_times": ["r²SCAN relaxation in our DFT code, 15 runs (140 atoms): 104 to 258 s each on 16 vCPUs (AMD EPYC).", "search of the dopant's sites with the learned potential PET-MAD (140 atoms): 460 s on 16 vCPUs (AMD EPYC).", "r²SCAN single point in our DFT code, 16 runs (140 atoms): 42 to 709 s each on 16 vCPUs (AMD EPYC, Intel Xeon).", "r²SCAN single point in our DFT code (140 atoms): 288 s on 32 vCPUs (AMD EPYC).", "HSE06 single point in our DFT code, 3 runs (140 atoms): 131 to 241 s each on 32 vCPUs (AMD EPYC, Intel Xeon).", "HSE06 single point in our DFT code, 3 runs (140 atoms): 100 to 133 s each on 16 vCPUs (AMD EPYC).", "r²SCAN relaxation in our DFT code, 3 runs (560 atoms): 264 to 818 s each on 60 vCPUs (AMD EPYC).", "r²SCAN single point in our DFT code, 3 runs (560 atoms): 620 to 916 s each on 60 vCPUs (AMD EPYC).", "r²SCAN band edges of a bulk crystal in our DFT code, 4 runs (2 to 3 atoms): 4 to 8 s each on 16 vCPUs (AMD EPYC).", "HSE06 band edges of a bulk crystal in our DFT code, 2 runs (2 to 3 atoms): 6 to 12 s each on 16 vCPUs (AMD EPYC)."]}